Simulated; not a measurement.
{"formula": "SmMgPd", "space_group": "P-62m", "property": "plasma frequency and Fermi velocity", "method": {"name": "r²SCAN", "program": "Our DFT code and BoltzTraP2 26.3.1", "known_error": "In our tests on 28 metals, its plasma frequencies missed the measured ones by 13% in the median and were mostly too high, most of all in the magnets Fe and FeSn, at 1.7 and 2.6 times the measured."}, "notes": ["BoltzTraP2 interpolated the bands from 561 irreducible k-points. The sums over the Fermi surface are at 300 K, without spin–orbit coupling. The plasma frequency is Drude's, unscreened. All electrons are taken to have one mean free path λ, which isn't calculated. Correlations that make electrons heavier are left out.", "The remaining notes are on the crystal's structure and ground state.", "Sm is calculated as trivalent, with its 4f electrons held in the core, so their moment and levels are left out. Its PAW file is pslibrary's, regenerated with an added f projector that was set by agreement with VASP."], "structure": {"cell": {"a": 7.595, "c": 4.025}, "sites": [["Sm", "3f", 0.4153, 0, 0], ["Mg", "3g", 0.7604, 0, 0.5], ["Pd", "1a", 0, 0, 0], ["Pd", "2d", "1/3", "2/3", 0.5]], "relaxed_in": "r²SCAN", "starting_structure": "a calculated one from the Materials Project"}, "values": {"plasma_frequency_eV": 3.23, "rms_fermi_velocity_1e5_m_per_s": 3.38, "resistivity_times_mean_free_path_1e-16_ohm_m2": 17.6, "lowest_plasma_frequency_eV": 2.87, "highest_plasma_frequency_eV": 3.84, "resistivity_times_mean_free_path_along_best_axis_1e-16_ohm_m2": 12.6, "resistivity_times_mean_free_path_along_worst_axis_1e-16_ohm_m2": 22.0}, "ground_state": {"method": "r²SCAN", "program": "our DFT code", "energy_above_hull_meV_per_atom": 0, "magnetic_order_without_4f_moments": "none"}, "notes_on_the_results": {"notes": ["The plasma frequency is 2.87 eV in the ab plane and 3.84 along c, with a root mean square of 3.23. On their own k-mesh, these sums have 0.78 states per eV and atom at the Fermi level.", "The resistivity times λ is 22.0 × 10⁻¹⁶ Ω m² in the ab plane and 12.6 along c, with a harmonic mean of 17.6."]}, "run_times": {"this_property": ["Our DFT code, r²SCAN single point with band energies (9 atoms, 270 k-points, bands at 49 k-points): 24 s on 4 vCPUs (AMD EPYC).", "Our DFT code, r²SCAN single point with band energies, 6 runs (9 atoms, 270 k-points): from 13 s (bands at 108 k-points) to 27 s (bands at 561 k-points) on 16 vCPUs (AMD EPYC), summing to 2.1 min.", "BoltzTraP2, band interpolation and Boltzmann transport, 4 runs (9 atoms, 7 bands): from 4 s (49 irreducible k-points) to 7 s (561 irreducible k-points) on 4 vCPUs (AMD EPYC), summing to 20 s.", "Together these used 36 vCPU-minutes."]}}